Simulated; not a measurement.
{"formula": "Ba3As14", "space_group": "P2_1/c", "property": "point defect", "of": {"defect": "P on As's site", "site": ["As", "4e", 0.3438, 0.7183, 0.7202]}, "method": {"name": "r²SCAN+rVV10 supercell at one k-point, searched from several starting structures in PBEsol, corrected for its size, and set against HSE06's band edges", "program": "VASP 6.6.1, with our DFT code for the band edges and the permittivity, and pydefect 0.10.1 for the correction"}, "notes": ["An electron that might trap itself beside it wasn't sought. Only the nearest neighbours are listed, so longer bonds may be left out.", "The remaining notes are on the crystal's structure and ground state.", "The gap in r²SCAN+rVV10 is typically 20 to 30% too narrow, by our tests."], "caution": "Some of these results are doubtful; see the notes after them.", "values": {"host_band_gap_eV": 1.76, "stable_charges": [0], "further_charges_may_be_stable": true, "transition_levels": [], "formation_energy_with_fermi_level_at_valence_band_top_eV": {"+2": 0.21, "0": 0.05}, "formation_energy_with_fermi_level_in_mid_gap_eV": 0.05, "growth_for_these_energies": {"favours_the_defect": "most", "chemical_potentials_from_elements_at_0_K_eV": {"P": -0.09, "As": -0.02}, "in_equilibrium_with": ["solid Ba₃P₁₄ from the Materials Project"]}}, "structure": {"cell": {"a": 6.866, "b": 13.671, "c": 12.18, "beta": 124.09}, "sites": [["Ba", "2a", 0, 0, 0], ["Ba", "4e", 0.1816, 0.1565, 0.3742], ["As", "4e", 0.0409, 0.1437, 0.639], ["As", "4e", 0.2587, 0.2213, 0.1322], ["As", "4e", 0.2932, 0.5031, 0.1855], ["As", "4e", 0.3155, 0.079, 0.8724], ["As", "4e", 0.3438, 0.7183, 0.7202], ["As", "4e", 0.3539, 0.686, 0.5265], ["As", "4e", 0.3899, 0.5595, 0.8238]], "relaxed_in": "r²SCAN+rVV10", "starting_structure": "a measured one from the Crystallography Open Database"}, "ground_state": {"method": "r²SCAN+rVV10", "program": "our DFT code", "energy_above_hull_meV_per_atom": 0, "magnetic_order": "none"}, "notes_on_the_results": {"notes": ["Charges from +2 to −2 were calculated, in a supercell of 68 atoms whose images lie 12.2 Å apart. There, at one mean-value k-point, away from Γ, VASP relaxed 19 defect structures with PBEsol, and then, with r²SCAN+rVV10, the best at each charge that the defect held. A relaxation stops, often at its first step in the second functional, once it is predicted to gain under 4 meV more in the first or 8 meV in the second, and that gain is counted. One that runs out of steps may have up to 50 meV left. The size correction (after Kumagai and Oba) uses a static permittivity of 13.7 to 18.0 by axis. Of three sites it is on the one that is lowest at a charge of 0, by 0.06 and 0.06 eV in PBEsol. Its other charges were started only there, and on another site its levels may differ. Of the seven sites that As has, only three were calculated.", "Aligned by the mean electrostatic potential, HSE06's valence-band top lies 0.18 eV below r²SCAN+rVV10's, and its conduction-band bottom 0.20 eV above r²SCAN+rVV10's, whose gap is 1.38 eV with the supercell's settings. Unless it is said below, a deep level stays put while those edges move, so its depth changes by that edge's shift.", "No positive state was found to be stable in the gap (though the crossing (+2/0) lies only 0.08 eV inside the valence band).", "At a charge of 0, it has 3 As at 2.31 Å, where As had 3 As at 2.43 Å. At a charge of −2, it has 3 As at 2.31 Å, where As had 3 As at 2.43 Å.", "At a charge of +2 it or the atoms near it can rearrange, but the best such structure that was found misses being stable by 0.16 eV where it comes nearest: it has 3 As at 2.26 to 2.35 Å, where As had 3 As at 2.43 Å, and lies 0.5 Å off the site.", "The last two electrons at a charge of −2 were also put into the perfect crystal, with their distortion, and relaxed as the defect was. Their level there is 1.48 eV above the valence-band top. The defect's own level can't be set directly against that, since its size correction puts the whole charge at the guest. With the guest and the pair corrected as two point charges instead, the defect binds each electron about as deeply as the perfect crystal does. The crystal may also hold a deeper pair of another kind, which wasn't sought.", "These further numbers aren't settled. With a calculated band mass of 1.4 free-electron masses, a hydrogen-like model would bind the hole at a charge of −1 by roughly 0.34 eV, though it doesn't hold for so tight an orbit.", "At a charge of −2 the last two electrons are bound hardly more deeply, if at all, than a pair that the perfect crystal holds by itself. So they may well be the host's, and that charge isn't counted. Whether a charge more negative than 0 is stable isn't known, since that turns on an energy that this method can't give.", "These numbers aren't settled, and are only for information. With the Fermi level at the valence-band top, the formation energy came out at 2.87 eV at a charge of −2. Counted from the valence-band top, the runs put the level (0/−2) at 1.41 eV."], "on_the_method": {"known_error": "This sort of defect wasn't checked systematically, but donors' levels deeper than 0.1 eV were 0.4 eV from measured ones on average, and anion vacancies' 0.6 eV; formation energies were 0.5 eV off for Schottky and Frenkel pairs, nearly all in halides, and a like calculation of neutral oxygen vacancies was 0.8 eV off."}}, "run_times": {"this_property": ["Our DFT code, r²SCAN single point (34 atoms, 12 k-points): 34 s on 4 vCPUs (AMD EPYC).", "Our DFT code, r²SCAN single point (34 atoms, 54 k-points): 30 s on 16 vCPUs (AMD EPYC).", "Our DFT code, r²SCAN single point with band energies, 3 runs (34 atoms, 12 k-points): from 56 s (bands at 49 k-points) to 66 s (bands at 55 k-points) on 16 vCPUs (AMD EPYC), summing to 3.1 min.", "Our DFT code, HSE06 single point with band energies (34 atoms, 6 k-points, bands at 6 k-points): 6.6 min on 32 vCPUs (AMD EPYC).", "Our DFT code, r²SCAN single point with band energies (34 atoms, 24 k-points, bands at 4 k-points): 23 s on 16 vCPUs (AMD EPYC).", "Our DFT code, r²SCAN DFPT Γ-point phonons, permittivity and Born charges with their ground state (34 atoms, 36 k-points, 60-point k-mesh for the density and further k-points of its own for the field's response): 13 min on 16 vCPUs (AMD EPYC).", "pydefect, finite-size charge corrections, 24 runs: 2 to 6 s each on 4 vCPUs (AMD EPYC), summing to 66 s.", "Its runs, timed or not, include those on the perfect crystal, and any on an element, but not those behind its hull of competing phases."]}}